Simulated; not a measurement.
{"formula": "Li4MnNb2WO12", "space_group": "P1", "property": "band gap", "method": {"name": "HSE06, without phonons or spin–orbit coupling, but for the values that name the coupling", "program": "dft", "known_error": "In our tests on 44 magnetic insulators of 3d metals, HSE06 missed the measured gap, mostly an edge of absorption, by 0.7 eV on average, and was usually too wide."}, "notes": ["Excitations within a partly filled d shell can absorb light far below this gap.", "That is with the moments along c, and is only an estimate, since a magnet's band edges may be other states in the two methods.", "The remaining notes are on the crystal's structure and ground state.", "r²SCAN+U can choose the wrong magnetic order, or give one to a crystal that really has none."], "caution": "The crystal's structure or ground state is in some doubt; see the notes after the results.", "structure": {"cell": {"a": 5.058, "b": 5.403, "c": 7.388, "alpha": 95.08, "beta": 90.04, "gamma": 90.44}, "sites": [["Li", "1a", 0, 0, 0], ["Li", "1a", 0.0057, 0.9917, 0.4639], ["Li", "1a", 0.4979, 0.5412, -0.0106], ["Li", "1a", 0.5077, 0.6668, 0.3862], ["Mn", "1a", 0.0022, 0.598, 0.1856], ["Nb", "1a", -0.0005, 0.5566, 0.6846], ["Nb", "1a", 0.5112, 0.1131, 0.2063], ["W", "1a", 0.5069, 0.0752, 0.7044], ["O", "1a", 0.1166, 0.6081, 0.9345], ["O", "1a", 0.1998, 0.8983, 0.2422], ["O", "1a", 0.1881, 0.2691, 0.6188], ["O", "1a", 0.31, 0.416, 0.2355], ["O", "1a", 0.3173, 0.7936, 0.6205], ["O", "1a", 0.37, 0.099, 0.9322], ["O", "1a", 0.6306, 0.0969, 0.4495], ["O", "1a", 0.6705, 0.4084, 0.7497], ["O", "1a", 0.7064, 0.7954, 0.1307], ["O", "1a", 0.8098, 0.2999, 0.123], ["O", "1a", 0.8118, 0.919, 0.7509], ["O", "1a", 0.8891, 0.6153, 0.4342]], "relaxed_in": "r²SCAN+U (U = 1.7 eV on Mn and 3 eV on W)", "starting_structure": "a calculated one from the Materials Project"}, "values": {"band_gap_eV": 3.21, "gap_type": null, "least_direct_gap_eV": null, "band_gap_with_spin_orbit_eV": 3.2, "sizes_of_the_largest_moments_within_atomic_spheres_μB": {"Mn": 2.62}}, "ground_state": {"method": "r²SCAN+U", "program": "dft", "energy_above_hull_meV_per_atom": 43, "band_gap_eV": 2.14, "band_gap_with_spin_orbit_eV": 2.13, "magnetic_order": "antiferromagnetic"}, "notes_on_the_results": {"notes": ["Whether the gap is direct is left open, since the calculated cell, of 40 atoms, is nearly 4 copies of a smaller one, whose bands it folds together.", "The gap with spin–orbit coupling is HSE06's, less the 0.01 eV that the coupling takes from the gap in r²SCAN+U on this structure.", "The remaining notes are on the crystal's structure and ground state.", "The crystal's relaxation moved far from the starting structure."]}, "run_times": {"this_property": ["HSE06 single point (40 atoms, 16 k-points, spin-polarised): 2.5 min on 16 vCPUs (Intel Xeon)."]}}